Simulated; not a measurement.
{"formula": "C12H18S6", "space_group": "R-3", "property": "refractive index and optical absorption", "method": {"name": "r²SCAN+rVV10 by independent particles, moved to HSE06's gap, without excitons, local fields, phonons or spin–orbit coupling", "program": "dft", "known_error": "In our tests on three crystals of molecules or rare-gas atoms the refractive index was 6 to 9% too high, partly because their relaxed cells are denser than the measured ones."}, "notes": ["Local fields, which are strong in a molecule or a molecular ion, would lower the index most along its bonds, and can halve the birefringence.", "The onsets rest on HSE06's gap, which is too narrow in such crystals, and leave out excitons, which lower a real edge and so take back much of that error, or reverse it. In our two tests, that gap lay 0.3 and 0.4 eV above the measured edge of absorption.", "Coordinates of k are in the reciprocal axes of the conventional cell.", "The remaining notes are on the crystal's structure and ground state.", "In a crystal of molecules, the gap in r²SCAN+rVV10 was typically 35 to 45% narrower than by G₀W₀ in our tests."], "structure": {"cell": {"a": 15.929, "c": 5.1}, "sites": [["C", "18f", 0.0186, 0.0959, 0.0006], ["C", "18f", 0.0391, 0.1986, 0.9975], ["H", "18f", 0.0152, 0.7923, 0.8966], ["H", "18f", 0.0983, 0.2176, 0.555], ["H", "18f", 0.0844, 0.5271, 0.749], ["S", "18f", 0.0353, 0.2411, 0.6651]], "relaxed_in": "r²SCAN+rVV10", "starting_structure": "a measured one from the Crystallography Open Database"}, "values": {"refractive_index_at_long_wavelengths": 1.91, "electronic_permittivity": 3.63, "refractive_index_at_589_nm": 1.96, "refractive_index_at_589_nm_by_polarisation": {"across c": 2.0, "along c": 1.89}, "birefringence_at_long_wavelengths": 0.085, "birefringence_at_589_nm": 0.109, "abbe_number": 22, "onset_of_direct_absorption_at_1_per_μm_eV": 4.48, "onset_above_band_gap_eV": 0.0, "onset_of_direct_absorption_at_10_per_μm_eV": 4.52, "direct_absorption_at_589_nm_per_μm": 0, "efficiency_of_an_ideal_solar_cell_0.5_μm_thick_by_direct_absorption_percent": 0.0}, "ground_state": {"method": "r²SCAN+rVV10", "program": "dft", "energy_above_hull_meV_per_atom": 102, "magnetic_order": "none"}, "notes_on_the_results": {"notes": ["Every transition is moved up by 0.82 eV, which makes the least direct gap 4.48 eV, as in HSE06. That is also its band gap.", "The transition across r²SCAN+rVV10's least direct gap, at the zone-boundary point k = (0.5, 0, 0.5), is weak: its Kane energy 2|p|²/m is 0.55 eV, as a mean over polarisations (0.71 across c and 0.23 along c). The first transition at that point whose mean Kane energy is 1 eV or more lies 0.14 eV higher. But absorption is strong just above that gap, so the transition across the least direct gap doesn't describe the edge.", "Up to 11 eV, the mean ε₂, smoothed by 0.1 eV, has peaks of 6.1 at 4.7 eV, 6.0 at 5.4 eV and 4.1 at 9.1 eV."]}, "run_times": {"this_property": ["HSE06 single point (36 atoms, 16 k-points): 11 s on 16 vCPUs (AMD EPYC).", "r²SCAN+rVV10 single point with independent-particle optics (36 atoms, 54 k-points, 141 bands, k·p interpolation between the k-points): 17 s on 16 vCPUs (AMD EPYC).", "r²SCAN+rVV10 single point with independent-particle optics (36 atoms, 54 k-points, 1 k-point for the optics, 56 empty bands): 19 s on 16 vCPUs (Intel Xeon).", "Together these used 13 vCPU-minutes."]}}